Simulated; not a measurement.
{"series": "Core levels after adsorption of ammonia and the methylamines on bare anatase TiO₂(101)", "what_changes": "the number of methyl groups", "about": "These values are gathered from the members' own records, and the series may have further members that aren't given here. A pair of members is compared in the methods that have both. The methods disagree on it if two put it in opposite orders, each by more than any stated margin, and it's otherwise too close to tell if one is within that margin. Signs are counted likewise. A percentage is null where the mean size is within the margin. Agreement between methods doesn't show that they're right.", "quantities": [{"quantity": "N 1s binding energy from the clean face's vacuum level, in eV", "methods_and_checks": ["Plane-wave PAW DFT in VASP 6.6.1, as the difference of total energies with and without a core hole, corrected on a surface for the hole's periodic images. Each functional takes the same structure, which r²SCAN+rVV10 in our DFT code relaxed, mostly from a learned potential's proposal. Each element's binding energies are tied to one measured line, so the functionals' agreement on their size shows little, and it's their changes between members that test them. The runs have a frozen core, and on our test molecules r²SCAN's 2p shifts of Al, Si, P and S were on average 6 to 7% larger than all-electron PySCF's, by up to 0.6 eV, and some metals' were off by as large a share or more. A small shift whose initial- and final-state parts nearly cancel can be off by a larger one. A member with unlike atoms of an element gives the sort that its note names. Unless the quantity names an element, that atom can be of another element from one member to the next, as the one that binds comes first. Outside metals each face has its own zero, its vacuum level, so a change of binding energy between faces includes that of their potentials, and spectra wouldn't show it as it stands. Members can differ in their site and coverage, and their own records have the known errors."], "members": [{"member": "NH3", "note": "1s of N in NH3, bonded to 3 H, and to Ti of the surface", "r²SCAN": 405.88, "HSE06": 405.96, "PBEsol": 405.77}, {"member": "HNMe2", "note": "1s of N in HNMe2, bonded to H and 2 C, and to Ti of the surface", "r²SCAN": 405.41, "HSE06": 405.53, "PBEsol": 405.44}], "agreement": {"margin": 0.1, "all methods": {"on_each_member's_sign": {"agree": 2, "disagree": 0}, "on_each_pair's_order": {"agree": 1, "disagree": 0}}, "HSE06 against r²SCAN": {"on_each_member's_sign": {"agree": 2, "disagree": 0}, "on_each_pair's_order": {"agree": 1, "disagree": 0}, "mean_difference": 0.1, "mean_absolute_difference_as_percent_of_the_mean_size": 0.0, "mean_absolute_difference_in_changes_between_members_as_percent_of_their_mean_size": 8.5}, "PBEsol against r²SCAN": {"on_each_member's_sign": {"agree": 2, "disagree": 0}, "on_each_pair's_order": {"agree": 1, "disagree": 0}, "mean_difference": -0.04, "mean_absolute_difference_as_percent_of_the_mean_size": 0.0, "mean_absolute_difference_in_changes_between_members_as_percent_of_their_mean_size": 29.8}}}, {"quantity": "shift of the named atom's line from the free molecule's, in eV", "methods_and_checks": ["Plane-wave PAW DFT in VASP 6.6.1, as the difference of total energies with and without a core hole, corrected on a surface for the hole's periodic images. Each functional takes the same structure, which r²SCAN+rVV10 in our DFT code relaxed, mostly from a learned potential's proposal. Each element's binding energies are tied to one measured line, so the functionals' agreement on their size shows little, and it's their changes between members that test them. The runs have a frozen core, and on our test molecules r²SCAN's 2p shifts of Al, Si, P and S were on average 6 to 7% larger than all-electron PySCF's, by up to 0.6 eV, and some metals' were off by as large a share or more. A small shift whose initial- and final-state parts nearly cancel can be off by a larger one. A member with unlike atoms of an element gives the sort that its note names. Unless the quantity names an element, that atom can be of another element from one member to the next, as the one that binds comes first. Outside metals each face has its own zero, its vacuum level, so a change of binding energy between faces includes that of their potentials, and spectra wouldn't show it as it stands. Members can differ in their site and coverage, and their own records have the known errors."], "members": [{"member": "NH3", "note": "1s of N in NH3, bonded to 3 H, and to Ti of the surface; counted from free NH3's N bonded to 3 H", "r²SCAN": 0.36, "HSE06": 0.44, "PBEsol": 0.25}, {"member": "HNMe2", "note": "1s of N in HNMe2, bonded to H and 2 C, and to Ti of the surface; counted from free HNMe2's N bonded to H and 2 C", "r²SCAN": 0.55, "HSE06": 0.65, "PBEsol": 0.48}], "agreement": {"margin": 0.1, "all methods": {"on_each_member's_sign": {"agree": 2, "disagree": 0}, "on_each_pair's_order": {"agree": 1, "disagree": 0}}, "HSE06 against r²SCAN": {"on_each_member's_sign": {"agree": 2, "disagree": 0}, "on_each_pair's_order": {"agree": 1, "disagree": 0}, "mean_difference": 0.09, "mean_absolute_difference_as_percent_of_the_mean_size": 19.8, "mean_absolute_difference_in_changes_between_members_as_percent_of_their_mean_size": 10.5}, "PBEsol against r²SCAN": {"on_each_member's_sign": {"agree": 2, "disagree": 0}, "on_each_pair's_order": {"agree": 1, "disagree": 0}, "mean_difference": -0.09, "mean_absolute_difference_as_percent_of_the_mean_size": 19.8, "mean_absolute_difference_in_changes_between_members_as_percent_of_their_mean_size": 21.1}}}, {"quantity": "shift from the substrate's own line, of a surface atom that the species has changed, in eV", "methods_and_checks": ["Plane-wave PAW DFT in VASP 6.6.1, as the difference of total energies with and without a core hole, corrected on a surface for the hole's periodic images. Each functional takes the same structure, which r²SCAN+rVV10 in our DFT code relaxed, mostly from a learned potential's proposal. Each element's binding energies are tied to one measured line, so the functionals' agreement on their size shows little, and it's their changes between members that test them. The runs have a frozen core, and on our test molecules r²SCAN's 2p shifts of Al, Si, P and S were on average 6 to 7% larger than all-electron PySCF's, by up to 0.6 eV, and some metals' were off by as large a share or more. A small shift whose initial- and final-state parts nearly cancel can be off by a larger one. A member with unlike atoms of an element gives the sort that its note names. Unless the quantity names an element, that atom can be of another element from one member to the next, as the one that binds comes first. Outside metals each face has its own zero, its vacuum level, so a change of binding energy between faces includes that of their potentials, and spectra wouldn't show it as it stands. Members can differ in their site and coverage, and their own records have the known errors."], "members": [{"member": "NH3", "note": "2p3/2 of surface Ti bonded to 5 O, and to N of the species", "r²SCAN": 0.03, "HSE06": -0.01, "PBEsol": 0.03}, {"member": "HNMe2", "note": "2p3/2 of surface Ti bonded to 5 O, and to N of the species", "r²SCAN": -0.07, "HSE06": -0.1, "PBEsol": -0.06}], "agreement": {"margin": 0.1, "all methods": {"on_each_member's_sign": {"agree": 0, "disagree": 0, "too_close_to_tell": 2}, "on_each_pair's_order": {"agree": 0, "disagree": 0, "too_close_to_tell": 1}}, "HSE06 against r²SCAN": {"on_each_member's_sign": {"agree": 0, "disagree": 0, "too_close_to_tell": 2}, "on_each_pair's_order": {"agree": 0, "disagree": 0, "too_close_to_tell": 1}, "mean_difference": -0.035, "mean_absolute_difference_as_percent_of_the_mean_size": null, "mean_absolute_difference_in_changes_between_members_as_percent_of_their_mean_size": null}, "PBEsol against r²SCAN": {"on_each_member's_sign": {"agree": 0, "disagree": 0, "too_close_to_tell": 2}, "on_each_pair's_order": {"agree": 0, "disagree": 0, "too_close_to_tell": 1}, "mean_difference": 0.005, "mean_absolute_difference_as_percent_of_the_mean_size": null, "mean_absolute_difference_in_changes_between_members_as_percent_of_their_mean_size": null}}}]}